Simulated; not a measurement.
{"formula": "CrVO4", "space_group": "Imma", "property": "orbital make-up of the electronic states", "method": {"name": "r²SCAN+U (U = 1 eV on Cr and 1 eV on V), with Löwdin's projections of the states", "program": "our DFT code", "known_error": "In our tests on eleven compounds of Cr to Ni, VASP's U, which acts on other orbitals than our DFT code's, gave the d states 1 to 9 points more of the valence edge, in one made the lowest empty state another band's, and moved the d states' centre up by up to 0.4 eV and the anion's p down by up to 0.6 in the five where those were compared, while another choice of orbitals often changes a share by 10 to 60% of itself."}, "notes": ["Our DFT code projects the states on free atoms' orbitals, made orthogonal by Löwdin's method, and our own script averages over energy, so counts and shares are approximate.", "A shell's centre is the mean energy of the middle 80% of its filled states, over all its element's atoms, and its marks are the means around their 10% and 90% points. Its count includes its share of the bonds, so a formally empty shell has one too.", "What a shell has below the lowest energy that is counted, as in the 2s bands of N, O and F, is left out, so its count can be short.", "Energies are from the valence-band top, and states are counted down to −12 eV. A shell may have gaps between its marks, so its centre is a mean and needn't be a level. Weight in a distant band can pull a mark far out, and the centre too.", "The U lowers the filled states of the shell that it acts on and raises the empty ones, so these figures depend on its size.", "The shares of the highest filled and the lowest empty state are means over any states that are degenerate with them. Those within 0.3 eV can differ, since a flatter band nearby can outweigh that state.", "The rest of the states lies in shells that aren't named, such as most elements' outer s, or in no orbital, as between the atoms. Most metals' empty p shells aren't projected on, so their neighbours' counts and shares take in part of that weight.", "The remaining notes are on the crystal's structure and ground state.", "In our tests on oxides, the gap in r²SCAN with a U missed measured ones by 0.5 eV on average, and was about as often too wide as too narrow.", "r²SCAN+U can choose the wrong magnetic order, or give one to a crystal that really has none."], "structure": {"cell": {"a": 5.984, "b": 6.102, "c": 6.65}, "sites": [["Cr", "4c", 0.25, 0.25, 0.25], ["V", "4e", 0, 0.25, 0.7022], ["O", "8h", 0, 0.0412, 0.2312], ["O", "8i", 0.2246, 0.25, 0.549]], "relaxed_in": "r²SCAN+U (U = 1 eV on Cr and 1 eV on V)", "starting_structure": "a calculated one from the Alexandria database"}, "values": {"filled_shells": {"Cr 3d": {"electrons_per_atom": 4.0, "centre_eV": -2.4, "lower_mark_eV": -5.5, "upper_mark_eV": -0.4}, "V 3d": {"electrons_per_atom": 2.9, "centre_eV": -4.59, "lower_mark_eV": -6.1, "upper_mark_eV": -2.0}, "O 2p": {"electrons_per_atom": 4.8, "centre_eV": -3.69, "lower_mark_eV": -5.8, "upper_mark_eV": -1.4}}, "shares_within_0.3_eV_of_the_valence_band_top_percent": {"O 2p": 47, "Cr 3d": 46, "V 3d": 4, "the rest": 2}, "shares_within_0.3_eV_of_the_conduction_band_bottom_percent": {"V 3d": 68, "O 2p": 15, "Cr 3d": 12, "the rest": 4}, "shares_of_the_highest_filled_state_percent": {"O 2p": 54, "Cr 3d": 42, "V 3d": 2, "the rest": 1}, "shares_of_the_lowest_empty_state_percent": {"V 3d": 67, "Cr 3d": 16, "O 2p": 12, "the rest": 5}}, "ground_state": {"method": "r²SCAN+U", "program": "our DFT code", "energy_above_hull_meV_per_atom": 41, "magnetic_order": "antiferromagnetic"}, "notes_on_the_results": {"notes": ["The remaining notes are on the crystal's structure and ground state.", "The crystal lies 41 meV per atom above another structure of this formula, a measured one (COD 1537316) in space group Cmcm."]}, "run_times": {"this_property": ["Our DFT code, r²SCAN+U single point with density of states (24 atoms, 80 k-points, 810-point k-mesh for the density of states, spin-polarised): 2.0 min on 16 vCPUs (Intel Xeon)."]}}